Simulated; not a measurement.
{"formula": "CoMn4O8", "space_group": "C2/m", "property": "lattice thermal conductivity", "of": {"temperature_K": 300}, "method": {"name": "the phonons' Boltzmann equation with three-phonon, four-phonon and isotope scattering but none by electrons or spins, and wave-like tunnelling between branches, on forces from r²SCAN+U", "program": "The DFT code, phono3py 4.13 and FourPhonon 1.3, with our own scripts for the force constants", "known_error": "In our test of r²SCAN near 300 K on 44 crystals that are bonded in three dimensions, it lay typically 13% above single crystals' measured values and 50% above polycrystals', and one in ten was off by a factor of 2. None of those was a metal or a magnet, or held hydrogen."}, "notes": ["The conductivity is a mean over directions, for the perfect lattice as it is at 0 K, whether or not that survives to this temperature.", "The force constants were fitted to the forces in 108 randomly displaced supercells, without the long-range forces of Born charges, which need a gap.", "The forces are those of the ferromagnetic state that was calculated, at 0 K. Heat that the spins carry is left out, and so is their scattering of phonons. That scattering would lower the lattice's part, above all where the spins are disordered.", "The strongest bonds set the cubic forces' share, which says little of a loosely held atom.", "The carriers' medians are weighted by the heat that each mode carries, and that of the free path needn't be the product of the other two. These medians follow whichever modes still carry the heat, so more scattering can raise them.", "The carriers' speed along a direction is only its part that way, and the figures that name no direction are of the mean.", "Branches are counted from the lowest at each wavevector.", "The phonons' mesh has 630 wavevectors, and a listed mode's share of the heat is that of all its equivalent wavevectors together. The modes nearest Γ also stand for the longer waves that the mesh misses, so their shares, and those of the lowest frequencies, depend on the mesh.", "Tunnelling between branches is in the conductivity, and is left out of the shares of the heat and of the medians.", "The crystal is taken as perfectly ordered, and any mixing of its elements on one kind of site, as in a solid solution, would usually lower the conductivity, and greatly if their masses differ widely.", "An element's sites are numbered in the order in which the structure lists them.", "The heat capacity and the diffusivity too are the vibrations' alone.", "The supercells' electrons are smeared by 0.2 eV, which weakens any anomaly that comes from the Fermi surface.", "Wavevectors q are in the reciprocal axes of the conventional cell.", "The remaining notes are on the crystal's structure and ground state.", "r²SCAN+U can choose the wrong magnetic order, or give one to a crystal that really has none."], "caution": "Some of these results are doubtful; see the notes after them.", "structure": {"cell": {"a": 10.13, "b": 5.683, "c": 5.975, "beta": 121.63}, "sites": [["Co", "2a", 0, 0, 0], ["Mn", "2b", 0, 0.5, 0], ["Mn", "2c", 0, 0, 0.5], ["Mn", "4e", 0.25, 0.25, 0], ["O", "4i", 0.2249, 0, 0.1885], ["O", "4i", 0.2464, 0, 0.7859], ["O", "8j", 0.0279, 0.2451, 0.8066]], "relaxed_in": "r²SCAN+U (U = 2.3 eV on Co and 1.7 eV on Mn)", "starting_structure": "a calculated one from the Alexandria database"}, "values": {"conductivity_W_per_m_K": 10, "conductivity_by_axis_W_per_m_K": {"a": 13, "b": 15, "c": 6.0}, "principal_conductivities_W_per_m_K": [3.3, 13, 15], "isotopically_pure_conductivity_W_per_m_K": 11, "conductivity_in_100_nm_grains_W_per_m_K": 7.4, "conductivity_by_axis_within_one_100_nm_grain_W_per_m_K": {"a": 8.7, "b": 11, "c": 4.0}, "frequency_below_which_heat_is_carried_in_100_nm_grains_cm-1": {"50%": 123, "90%": 334}, "percent_of_heat_by_the_lowest_three_branches_in_100_nm_grains": 57, "lattice_thermal_diffusivity_mm2_per_s": 3.9, "isochoric_heat_capacity_MJ_per_m3_K": 2.67, "heat_carriers": {"median_free_path_nm": 28, "median_speed_km_per_s": 3.9, "median_lifetime_ps": 5.9, "percent_of_heat_capacity_that_carries_half_the_heat": 1.5}, "heat_carriers_along_the_best_direction": {"median_speed_km_per_s": 3.2, "median_lifetime_ps": 5.2, "percent_of_heat_capacity_that_carries_half_the_heat": 1.3}, "heat_carriers_along_the_worst_direction": {"median_speed_km_per_s": 2.0, "median_lifetime_ps": 12, "percent_of_heat_capacity_that_carries_half_the_heat": 0.39}, "frequency_below_which_heat_is_carried_cm-1": {"50%": 89, "90%": 287}, "percent_of_heat_by_frequency_cm-1": {"0 to 50": 16, "50 to 100": 38, "100 to 150": 16, "150 to 200": 11, "200 to 250": 7, "250 to 300": 4, "300 to 350": 2, "350 to 400": 1, "400 to 450": 1, "over 450": 4}, "percent_of_heat_by_branch": {"1": 15, "2": 26, "3": 27, "4": 2, "5": 4, "6": 5, "7 to 39": 21}, "modes_that_carry_the_most_heat": [{"branch": 3, "at": "q = (1/5, 0, −1/7)", "equivalent_wavevectors": 2, "frequency_cm-1": 53, "speed_km_per_s": 7.1, "lifetime_ps": 38, "percent_of_heat": 3.5}, {"branch": 3, "at": "q = (0, 1/9, 0)", "equivalent_wavevectors": 2, "frequency_cm-1": 53, "speed_km_per_s": 7.9, "lifetime_ps": 36, "percent_of_heat": 3.0}, {"branch": 3, "at": "q = (1/5, 0, 0)", "equivalent_wavevectors": 2, "frequency_cm-1": 53, "speed_km_per_s": 7.3, "lifetime_ps": 31, "percent_of_heat": 2.7}, {"branch": 3, "at": "q = (1/5, 1/9, 0)", "equivalent_wavevectors": 4, "frequency_cm-1": 73, "speed_km_per_s": 7.3, "lifetime_ps": 18, "percent_of_heat": 2.5}, {"branch": 2, "at": "q = (1/5, 1/9, −1/7)", "equivalent_wavevectors": 4, "frequency_cm-1": 46, "speed_km_per_s": 4.5, "lifetime_ps": 35, "percent_of_heat": 2.1}, {"branch": 3, "at": "q = (1/5, 1/9, −1/7)", "equivalent_wavevectors": 4, "frequency_cm-1": 75, "speed_km_per_s": 7.3, "lifetime_ps": 12, "percent_of_heat": 1.8}, {"branch": 2, "at": "q = (1/5, 0, 0)", "equivalent_wavevectors": 2, "frequency_cm-1": 32, "speed_km_per_s": 4.6, "lifetime_ps": 49, "percent_of_heat": 1.7}, {"branch": 2, "at": "q = (0, 1/9, 0)", "equivalent_wavevectors": 2, "frequency_cm-1": 30, "speed_km_per_s": 4.6, "lifetime_ps": 51, "percent_of_heat": 1.5}], "heat_capacity_weighted_anharmonic_linewidth_percent_of_frequency": 1.4, "cubic_forces_at_classical_thermal_displacements_percent_of_harmonic": 14, "four_phonon_percent_of_heat_carrying_phonons_scattering": 4, "tunnelling_percent_of_conductivity": 4}, "ground_state": {"method": "r²SCAN+U", "program": "dft", "energy_above_hull_meV_per_atom": 89, "magnetic_order": "ferromagnetic", "kind_of_order_is_decided_in_this_method": false}, "notes_on_the_results": {"notes": ["Those differ slightly, which adds to the error of any difference between the runs, and can by itself fail a check.", "The direction of the lowest principal value lies along the normal to a and b.", "In r²SCAN+U the crystal has no gap, or one of under 0.1 eV. Heat that electrons carry, which is most of a good metal's, is left out, and so is their scattering of phonons. In our test, InAs, InSb and black phosphorus, whose calculated gaps are under 0.1 eV, came within 13% of their measured conductivities. Cu, TiC and θ-TaN came within 15% of the lattice's part in published calculations that have that scattering, but W was 4 times as high. Al was about 2 to 3.5 times as high as published even without it. TiN, HfN, TaC and NbC, which were checked for their high values, were 4 to 9 times as high as published lattice parts.", "The conductivity would be 4% higher without four-phonon scattering, and unchanged in the relaxation-time approximation.", "Our own correction for the longest sound waves, which phono3py's mesh samples poorly, gives 11% of the conductivity.", "The grains' walls are taken to scatter every phonon. The conductivity in grains includes 0.45 W/(m K) of tunnelling, which was calculated again with the walls' scattering added to the modes' widths. The values by axis within one grain include tunnelling.", "Tunnelling isn't calculated again for the mean values without four-phonon scattering and with one isotope of each element, but is held at 0.44 W/(m K).", "By the fitted force constants, the lowest optical mode at Γ is 127 cm⁻¹, moving the atoms mostly along a, with 89% of its kinetic energy on Mn (67% on Mn2 and 14% on Mn3); and the lowest mode of the waves that double the cell, at q = (0, 0, 1/2), is 50 cm⁻¹, moving the atoms mostly along b, with 47% of its kinetic energy on Mn (33% on Mn3 and 14% on Mn1), 35% on O (17% on O3 and 11% on O1) and 18% on Co. A mode can be low because its atoms are heavy, so these shares needn't show which atom is held most loosely.", "A separate calculation of its harmonic spectrum, by frozen waves, found no imaginary mode at its own wavevectors.", "The remaining notes are on the crystal's structure and ground state.", "The crystal comes out as a metal with its U, which suits insulators: a U favours moments, and an order of charges or orbitals that would open a gap can be missed."]}, "run_times": {"this_property": ["Drawing of randomly displaced supercells: 2 s on 4 vCPUs (AMD EPYC).", "r²SCAN+U single point, 105 runs (spin-polarised): from 76 s (39 atoms, 40 k-points) to 17 min (65 atoms, 30 k-points) on 16 vCPUs, summing to 9.6 h.", "r²SCAN+U single point, with its SCF unconverged, 7 runs (spin-polarised): from 14 min (52 atoms, 3×3×3 k-mesh) to 58 min (65 atoms, 40 k-points) on 16 vCPUs (AMD EPYC), summing to 3.5 h.", "r²SCAN+U single point, 7 runs (spin-polarised): from 18 min (52 atoms, 3×3×3 k-mesh) to 58 min (65 atoms, 40 k-points) on 32 vCPUs, summing to 3.7 h.", "phono3py and FourPhonon, phonon Boltzmann transport with three-phonon scattering and randomly sampled four-phonon processes, after a fit of force constants to given forces (13 atoms, 630 three-phonon q-points): 6.4 min on 16 vCPUs (Intel Xeon).", "Together these used 329 vCPU-hours."]}}